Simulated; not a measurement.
{"formula": "Na6VBr6Cl2", "space_group": "Fm-3m", "property": "altermagnetism and spin splitting", "method": {"name": "r²SCAN+U+rVV10 (U = 1 eV on V)", "program": "dft", "known_error": "Its classing of a given order agreed with a second analysis for all 137 antiferromagnets in our tests, so it is as sure as the calculated order and structure."}, "notes": ["These values belong to the calculated collinear order, which may well not be the real one, and another order would have others.", "The remaining notes are on the crystal's structure and ground state.", "In our tests on five chlorides and bromides, the gap in r²SCAN with a U was up to 1.5 eV too narrow.", "r²SCAN+U+rVV10 can choose the wrong magnetic order, or give one to a crystal that really has none."], "caution": "The crystal's structure or ground state is in some doubt; see the notes after the results.", "structure": {"cell": {"a": 11.509}, "sites": [["Na", "24d", 0, 0.25, 0.25], ["V", "4a", 0, 0, 0], ["Br", "24e", 0.233, 0, 0], ["Cl", "8c", 0.25, 0.25, 0.25]], "relaxed_in": "r²SCAN+U+rVV10 (U = 1 eV on V)", "starting_structure": "a calculated one, made by putting other elements into a structure from the Materials Project or the Crystallography Open Database and relaxing it with the learned potential PET-OMat"}, "values": {"is_altermagnet": false, "largest_spin_moment_within_a_sphere_μB": 2.61}, "ground_state": {"method": "r²SCAN+U+rVV10", "program": "dft", "energy_above_hull_meV_per_atom": 18, "magnetic_order": "antiferromagnetic", "kind_of_order_is_decided_in_this_method": false}, "notes_on_the_results": {"notes": ["In the calculated order, spins are opposed in 2/3 of the V–V pairs at 8.14 Å and in none at 11.51 Å. The real crystal's pattern can be another.", "It isn't an altermagnet, since a translation takes one spin's atoms to the other's, which makes the two spins' bands the same at every k-point. None of the orders that were searched is one.", "The remaining notes are on the crystal's structure and ground state.", "The magnetic order is undecided, since the lowest states are too close to rank with confidence. The spins lie 8.1 Å or more apart and hardly couple, so they would be paramagnetic at all but the lowest temperatures.", "The gap depends on the order: in r²SCAN+U+rVV10 and on the same k-points, another state, with a net moment of 3.0 μB per formula unit, has a gap that is 0.08 eV narrower."]}}